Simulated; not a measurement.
{"formula": "MgZnAl2", "space_group": "Pnma", "property": "plasma frequency and Fermi velocity", "method": {"name": "r²SCAN", "program": "The DFT code and BoltzTraP2 26.3.1", "known_error": "In our tests on 28 metals, its plasma frequencies missed the measured ones by 13% in the median and were mostly too high, most of all in the magnets Fe and FeSn, at 1.7 and 2.6 times the measured."}, "notes": ["BoltzTraP2 interpolated the bands from 8892 irreducible k-points. The sums over the Fermi surface are at 300 K, without spin–orbit coupling. The plasma frequency is Drude's, unscreened. All electrons are taken to have one mean free path λ, which isn't calculated. Correlations that make electrons heavier are left out."], "structure": {"cell": {"a": 14.757, "b": 7.538, "c": 5.041}, "sites": [["Mg", "4c", 0.1119, 0.25, 0.2397], ["Mg", "4c", 0.3564, 0.25, 0.9574], ["Zn", "4c", 0.1777, 0.25, 0.7327], ["Zn", "4c", 0.4317, 0.25, 0.4583], ["Al", "8d", 0.0327, 0.0525, 0.7415], ["Al", "8d", 0.2148, 0.5523, 0.9494]], "relaxed_in": "r²SCAN", "starting_structure": "a calculated one from the Alexandria database"}, "values": {"plasma_frequency_eV": 4.65, "rms_fermi_velocity_1e5_m_per_s": 6.79, "resistivity_times_mean_free_path_1e-16_ohm_m2": 17.0, "lowest_plasma_frequency_eV": 3.8, "highest_plasma_frequency_eV": 5.92, "resistivity_times_mean_free_path_along_best_axis_1e-16_ohm_m2": 11.4, "resistivity_times_mean_free_path_along_worst_axis_1e-16_ohm_m2": 22.7}, "ground_state": {"method": "r²SCAN", "program": "dft", "energy_above_hull_meV_per_atom": 67, "magnetic_order": "none"}, "notes_on_the_results": {"notes": ["The plasma frequency is 5.92 eV along b, 3.94 along a and 3.80 along c, with a root mean square of 4.65. On their own k-mesh, these sums have 0.31 states per eV and atom at the Fermi level.", "The resistivity times λ is 11.4 × 10⁻¹⁶ Ω m² along b, 22.4 along a and 22.7 along c, with a harmonic mean of 17.0."]}, "run_times": {"this_property": ["r²SCAN single point with band energies, 23 runs (32 atoms, 80 k-points): from 20 s (bands at 192 k-points) to 3.1 min (bands at 1,108 k-points) on 16 vCPUs, summing to 46 min.", "BoltzTraP2, band interpolation and Boltzmann transport, 5 runs (32 atoms): from 4 s (14 bands, 88 irreducible k-points) to 12 s (14 bands, 1,215 irreducible k-points) on 4 vCPUs (Intel Xeon), summing to 37 s.", "BoltzTraP2, band interpolation and Boltzmann transport, 2 runs (32 atoms): 84 s (12 bands, 3,325 irreducible k-points) and 5.0 min (14 bands, 8,892 irreducible k-points) on 32 vCPUs (AMD EPYC).", "Together these used 16 vCPU-hours."]}}